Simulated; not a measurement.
{"formula": "CsTl2PuCl6", "space_group": "P2_1/c", "property": "magnetic ground state among collinear orders", "method": {"name": "r²SCAN+U (U = 1 eV on Pu)", "program": "dft", "known_error": "Our tests don't give its error for the magnetic order of a compound of Np or Pu, and it can choose the wrong order, or give one to a crystal that really has none."}, "notes": ["The moments are spins alone, and a site's is that within a sphere whose radius is about 0.4 of its atom's shortest bond.", "The values with spin–orbit coupling rest on a further run, with no atom moved and the spins started along c. All the others leave it out. A small change in an actinide's spin doesn't show that the coupling matters little.", "The moments on plutonium are the spins alone, without the orbital moment, which opposes the spin and is usually as large or larger. The real moments on plutonium, and their order, may be quite different, or they may vanish. With five 5f electrons plutonium's real moment is about 1 μB at most, and with six it is zero, so a larger spin here doesn't mean a larger real moment.", "With spin–orbit coupling a gap in r²SCAN+U is usually too narrow, so it needn't be nearer the real one than the gap without."], "caution": "Some of these results are doubtful; see the notes after them.", "structure": {"cell": {"a": 7.551, "b": 8.706, "c": 12.727, "beta": 121.68}, "sites": [["Cs", "2a", 0, 0, 0], ["Tl", "4e", 0.2038, 0.0566, 0.7267], ["Pu", "2d", 0.5, 0, 0.5], ["Cl", "4e", 0.1597, 0.1497, 0.4711], ["Cl", "4e", 0.2338, 0.7445, 0.8858], ["Cl", "4e", 0.4331, 0.1092, 0.2811]], "relaxed_in": "r²SCAN+U (U = 1 eV on Pu)", "starting_structure": "a calculated one from the Alexandria database"}, "values": {"magnetic_order": "ferromagnetic", "kind_of_order_is_decided_in_this_method": false, "net_moment_μB_per_formula_unit": 5.0, "magnetisation_T": 0.16, "site_moments_μB": {"Pu": 4.72}, "with_spin_orbit": {"sizes_of_spin_moments_μB": {"Pu": 4.55}, "net_spin_moment_μB_per_formula_unit": 4.85}, "without_it_on_the_same_k_points": {"sizes_of_spin_moments_μB": {"Pu": 4.72}, "net_spin_moment_μB_per_formula_unit": 5.0}, "list_of_orders": [{"order": "spins opposed in all of the Pu–Pu pairs at 7.55 Å and none at 7.71 Å", "energy_meV_per_magnetic_atom": -0.1}, {"order": "parallel spins", "energy_meV_per_magnetic_atom": 0}, {"order": "spins opposed in all of the Pu–Pu pairs at 7.55 Å and half at 7.71 Å", "energy_meV_per_magnetic_atom": 0.0}, {"order": "spins opposed in all of the Pu–Pu pairs at 7.55 Å and all at 7.71 Å", "energy_meV_per_magnetic_atom": 0.0}]}, "ground_state": {"method": "r²SCAN+U", "program": "dft", "energy_above_hull_meV_per_atom": 28}, "notes_on_the_results": {"notes": ["By their coarse meshes of k-points, the list's energies can be several meV off.", "The magnetic order is undecided, since the lowest states are too close to rank with confidence. One of them has opposed spins and no net moment, and the values are for another. The spins lie 7.6 Å or more apart and hardly couple, so they would be paramagnetic at all but the lowest temperatures.", "This is the lowest state found from six collinear starts. The list's distances and energies, per Pu, are from rougher runs with fewer k-points, on the structure relaxed from parallel spins. The differences below zero are too small for those runs to tell, and the lowest had no final run. The list leaves out further states, from 0.0 up.", "The electrons with a U may settle in several states, and this is the lowest that a search found in this cell."]}}